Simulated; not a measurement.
{"formula": "Cu2FeO2(BO3)", "space_group": "P2_1/c", "property": "effective masses", "method": {"name": "r²SCAN+U without spin–orbit coupling or phonons, as the bare bands' conductivity masses, averaged over each edge's carriers at 300 K", "program": "The DFT code and BoltzTraP2 26.3.1"}, "notes": ["A carrier's mass is the harmonic mean over directions.", "The distance to the next band is the least at one k-point, among the states within 0.1 eV of the edge.", "The moments are held in their order, which a real crystal may have lost at 300 K. Another order, even of nearly the same energy, can halve or double a heavy mass.", "Values are capped at 50 mₑ. A heavier mass is only rough, and the interpolation's noise can make it far too light.", "These masses can depend strongly on the U, and with the same U two codes differed by a quarter in one of our tests. Real carriers in such a crystal may hop as small polarons, which are left out.", "The remaining notes are on the crystal's structure and ground state.", "r²SCAN binds monovalent Cu in oxides too weakly against divalent Cu and the metal, by about 0.1 eV for each Cu atom in our test against measurement. So it makes Cu₂O unstable against CuO and Cu, though the real one is stable.", "r²SCAN+U can choose the wrong magnetic order, or give one to a crystal that really has none."], "caution": "Some of these results are doubtful; see the notes after them.", "values": {"electron_mass_mₑ": 19, "electron_masses_by_direction_mₑ": {"at 15° from the normal to the ab plane": 8.0, "at 15° from a": 38, "along b": "over 50"}, "electron_density_of_states_mass_mₑ": 14, "effective_density_of_conduction_states_at_300_K_per_cm3": 1.3e+21, "distance_to_the_next_conduction_band_of_its_spin_eV": 0.0, "hole_mass_mₑ": 2.3, "hole_masses_by_direction_mₑ": {"at 9° from [10−1]": 1.9, "at 26° from the normal to the bc plane": 2.1, "along b": 3.4}, "hole_density_of_states_mass_mₑ": 2.1, "effective_density_of_valence_states_at_300_K_per_cm3": 7.9e+19, "distance_to_the_next_valence_band_of_its_spin_eV": 0.0}, "structure": {"cell": {"a": 3.087, "b": 12.058, "c": 9.624, "beta": 97.89}, "sites": [["Cu", "2a", 0, 0, 0], ["Cu", "2d", 0.5, 0, 0.5], ["Cu", "4e", 0.0716, 0.2221, 0.4858], ["Fe", "4e", 0.4149, 0.6202, 0.2697], ["B", "4e", 0.4516, 0.6308, 0.7375], ["O", "4e", 0.0246, 0.1464, 0.095], ["O", "4e", 0.1319, 0.0907, 0.3665], ["O", "4e", 0.339, 0.7307, 0.6759], ["O", "4e", 0.4604, 0.5369, 0.657], ["O", "4e", 0.438, 0.1271, 0.6197]], "relaxed_in": "r²SCAN+U (U = 2.5 eV on Fe)", "starting_structure": "a calculated one from the Materials Project"}, "ground_state": {"method": "r²SCAN+U", "program": "dft", "energy_above_hull_meV_per_atom": 32, "magnetic_order": "antiferromagnetic"}, "notes_on_the_results": {"notes": ["Electrons: 8.04 mₑ at 15° from the normal to the ab plane, 38.5 at 15° from a and 94 along b, with a harmonic mean of 18.6. Their density-of-states mass, with all bands and valleys, is 14.0 mₑ. Two bands of one spin meet at the edge, to within 5 meV.", "The gap of these bands, 1.17 eV, is well under HSE06's, 3.16, but HSE06 can overstate the gaps of such compounds, so either may be the nearer.", "The magnetic cell is twice as large as the crystal's primitive cell. That folds the bands, so the next band can be the same one, brought from another wavevector.", "The remaining notes are on the crystal's structure and ground state.", "A non-collinear magnetic order, of which none was calculated, is likely to be lower.", "In its magnetic order, a distortion shifts atoms by up to 0.02 Å, which is averaged out in the structure that is given.", "The crystal has moments on Cu, which has no U, and in our tests on such compounds the gap in r²SCAN+U was typically a third of HSE06's."], "on_the_method": {"known_error": "We have no test on magnets or on bands as narrow as its electrons', whose masses depend strongly on the functional and the U, and whose real carriers often hop as small polarons."}}, "run_times": {"this_property": ["r²SCAN+U single point with band energies, 11 runs (72 atoms, 63 k-points, spin-polarised): from 2.2 min (bands at 1 k-point) to 8.9 min (bands at 104 k-points) on 16 vCPUs, summing to 66 min.", "BoltzTraP2, band interpolation and Boltzmann transport (72 atoms, 30 bands, 196 irreducible k-points): 8 s on 4 vCPUs (Intel Xeon).", "Together these used 18 vCPU-hours."]}}